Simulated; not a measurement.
{"formula": "LaGaO3", "space_group": "Pnma", "property": "how the gap and the moments change with volume and pressure", "method": {"name": "a calculation under pressure, starting from the crystal as relaxed in r²SCAN", "program": "VASP 6.6.1", "run_in": "r²SCAN", "as_run": ["VASP calculated the response to pressure, in r²SCAN."], "in_general": "The crystal is held at 2% less and more volume, or 1% if its gap is narrow, with its shape and atoms relaxed, in the ground state's own method and magnetic order. The gap is that method's own, and not a hybrid's. No slope counts where the two sides differ widely, as when another band edge or spin state takes over. Our DFT code, VASP or ABINIT gives each cell's forces, stress, moments and levels. Our own scripts choose the cells, relax their atoms outside our DFT code, correct VASP's stress for its cutoff and take differences."}, "notes": ["These calculations were built for searches that have targets. A number that is said to meet or count for no target, or not to be judged, is one that we don't rely on."], "caution": "Some of these results are doubtful; see the notes after them.", "structure": {"cell": {"a": 5.511, "b": 7.793, "c": 5.526}, "sites": [["La", "4c", 0.0225, 0.25, 0.4943], ["Ga", "4a", 0, 0, 0], ["O", "4c", -0.0097, 0.25, 0.9291], ["O", "8d", 0.2244, 0.538, 0.725]], "relaxed_in": "r²SCAN", "starting_structure": "a measured one from the Crystallography Open Database"}, "values": {"gap's_slope_with_the_logarithm_of_the_volume_in_eV": -10.4, "gap's_slope_with_pressure_in_meV_per_GPa": 58.3, "least_direct_gap's_slope_with_the_logarithm_of_the_volume_in_eV": null, "growth_of_the_moments_for_1%_more_volume_in_%": null, "bulk_modulus_under_hydrostatic_pressure_in_GPa": 178}, "notes_on_the_results": {"notes": ["VASP calculated the response to pressure, in r²SCAN.", "Under pressure: with 2% less and more volume (steps of 0.02 in ln V), and the shape and atoms relaxed, the pressure changes by +3.87 and −3.26 GPa, which is a bulk modulus of 178 GPa. Each 1% of volume changes a by 0.39%, b by 0.37% and c by 0.24%.", "The r²SCAN gap changes by +198 meV when squeezed and by −218 meV when stretched, so dE/d ln V is −10.40 eV and dE/dP is 58.3 meV per GPa.", "The least direct gap changes by +174 meV when squeezed and by −205 meV when stretched. Those make no single slope. The squeezed side alone gives a dE/d ln V of −8.72 eV and the stretched side −10.23, and neither counts for a target."]}, "run_times": {"this_calculation": ["The learned potential PET-OMat, finite-difference Hessian to precondition DFT's relaxation, 8 runs (20 atoms): 10 to 18 s each on 4 vCPUs, summing to 1.7 min.", "VASP, r²SCAN relaxation in a fixed cell, 8 runs (20 atoms, 150 k-points): from 18 min (2 steps) to 2.1 h (4 steps) on 16 vCPUs (AMD EPYC), summing to 8.2 h.", "VASP, r²SCAN relaxation in a fixed cell, with its SCF unconverged (20 atoms, 150 k-points): 2.7 h on 16 vCPUs (Intel Xeon).", "VASP, check of an input that wasn't run, unfinished: 1 s on 16 vCPUs (AMD EPYC).", "VASP, r²SCAN single point with band energies, 3 runs (20 atoms, 36 k-points): from 11 min (bands at 55 k-points) to 39 min (bands at 41 k-points) on 16 vCPUs, summing to 69 min.", "Together these used 193 vCPU-hours."]}}